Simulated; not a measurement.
{"formula": "Cs3HgCl5", "space_group": "Pnma", "property": "electric field gradients and quadrupole couplings", "method": {"name": "r²SCAN+rVV10", "program": "dft", "known_error": "These runs use's own PAW data, which differ from the ground state's."}, "notes": ["The gradients are for atoms at rest. Vzz is the tensor's principal value of largest size. A coupling is the size of eQVzz/h, for the isotope's tabulated quadrupole moment Q (Stone, IAEA, INDC(NDS)-0833, 2021). A site's number counts its element's sites in the structure's order.", "Spin–orbit coupling is left out, which can move the gradients at and beside Hg. In our tests it moved some heavy elements' by next to nothing, and Bi's in Bi₂Se₃ by over half.", "We haven't compared a gradient at Hg with measurement, so the known error doesn't cover it.", "The remaining notes are on the crystal's structure and ground state.", "The gap of a halide in r²SCAN+rVV10 is typically 25 to 35% too narrow, by our tests."], "structure": {"cell": {"a": 8.689, "b": 10.808, "c": 13.346}, "sites": [["Cs", "4c", 0.0844, 0.25, 0.0504], ["Cs", "8d", 0.0849, 0.0203, 0.3343], ["Hg", "4c", 0.2126, 0.25, 0.6174], ["Cl", "4c", 0.1122, 0.25, 0.7932], ["Cl", "4c", 0.3296, 0.25, 0.2609], ["Cl", "4c", 0.4644, 0.25, 0.9896], ["Cl", "8d", 0.1875, 0.5452, 0.0697]], "relaxed_in": "r²SCAN+rVV10", "starting_structure": "a calculated one from the Materials Project"}, "values": {"sites": {"Cs1": {"Vzz_1e21_V_per_m2": -2.66, "asymmetry": 0.51, "isotope": "133Cs", "quadrupole_coupling_size_MHz": 0.22, "highest_NQR_line_MHz": 0.046}, "Cs2": {"Vzz_1e21_V_per_m2": -4.49, "asymmetry": 0.38, "isotope": "133Cs", "quadrupole_coupling_size_MHz": 0.373, "highest_NQR_line_MHz": 0.079}, "Hg": {"Vzz_1e21_V_per_m2": 14.0, "asymmetry": 0.78, "Vzz_axis": "at 76° to its shortest bond (to Cl)", "isotope": "201Hg", "quadrupole_coupling_size_MHz": 131, "highest_NQR_line_MHz": 71.8}, "Cl1": {"Vzz_1e21_V_per_m2": 13.6, "asymmetry": 0.04, "isotope": "35Cl", "quadrupole_coupling_size_MHz": 26.8, "highest_NQR_line_MHz": 13.4}, "Cl2": {"Vzz_1e21_V_per_m2": 0.95, "asymmetry": 0.79, "isotope": "35Cl", "quadrupole_coupling_size_MHz": 1.88, "highest_NQR_line_MHz": 1.03}, "Cl3": {"Vzz_1e21_V_per_m2": 9.96, "asymmetry": 0.13, "isotope": "35Cl", "quadrupole_coupling_size_MHz": 19.7, "highest_NQR_line_MHz": 9.86}, "Cl4": {"Vzz_1e21_V_per_m2": 15.0, "asymmetry": 0.07, "isotope": "35Cl", "quadrupole_coupling_size_MHz": 29.6, "highest_NQR_line_MHz": 14.8}}}, "ground_state": {"method": "r²SCAN+rVV10", "program": "dft", "energy_above_hull_meV_per_atom": 8, "magnetic_order": "none"}, "run_times": {"this_property": ["r²SCAN+rVV10 single point with electric field gradients (36 atoms, 36 k-points): 53 s on 4 vCPUs (Intel Xeon)."]}}